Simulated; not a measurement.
{"formula": "Cr2Ti3Sb(PO4)6", "space_group": "P1", "property": "Bader charges", "method": {"name": "r²SCAN+U (U = 1 eV on Cr and 1.4 eV on Ti), with Bader's analysis of the density", "program": "our DFT code", "known_error": "In our tests on over 100 crystals, our DFT code's and VASP's mean charges of an element differed by 0.01 e in the median, and by about 0.3 e at most, in perchlorates, where our DFT code's match a calculation with all the electrons."}, "notes": ["Sites are numbered by element in the order of the structure's list, and are given only where an element's atoms differ by 0.05 e or more.", "A Bader charge is not an oxidation state: in a salt it's usually smaller, and in an alloy it also counts how the atoms share the space.", "Our own script averages the atoms' charges, and gives any maximum of the density on a bond between two like atoms of a non-metal or metalloid to those atoms.", "The values leave out spin–orbit coupling.", "The remaining notes are on the crystal's structure and ground state.", "In our tests on oxides, the gap in r²SCAN with a U missed measured ones by 0.5 eV on average, and was about as often too wide as too narrow.", "r²SCAN+U can choose the wrong magnetic order, or give one to a crystal that really has none.", "With a U, an order of the d orbitals can distort a crystal far more than it really does."], "caution": "The crystal's structure or ground state is in some doubt; see the notes after the results.", "structure": {"cell": {"a": 8.557, "b": 8.567, "c": 8.599, "alpha": 119.54, "beta": 92.53, "gamma": 116.59}, "sites": [["Cr", "1a", 0, 0, 0], ["Cr", "1a", 0.4804, 0.9609, 0.4875], ["Ti", "1a", 0.1166, 0.2663, 0.847], ["Ti", "1a", 0.3369, 0.6689, 0.6378], ["Ti", "1a", 0.6298, 0.2652, 0.3547], ["Sb", "1a", 0.842, 0.6681, 0.1214], ["P", "1a", 0.0058, 0.7504, 0.5657], ["P", "1a", 0.253, 0.7764, 0.0301], ["P", "1a", 0.4514, 0.497, 0.2413], ["P", "1a", 0.5044, 0.4373, 0.7219], ["P", "1a", 0.7126, 0.1592, 0.9435], ["P", "1a", 0.9499, 0.1873, 0.4413], ["O", "1a", 0.0138, 0.9372, 0.7422], ["O", "1a", 0.1, 0.4161, 0.5151], ["O", "1a", 0.1316, 0.8533, 0.0055], ["O", "1a", 0.1455, 0.5568, 0.9946], ["O", "1a", 0.2009, 0.787, 0.6067], ["O", "1a", 0.2672, 0.3261, 0.0781], ["O", "1a", 0.3525, 0.3333, 0.7838], ["O", "1a", 0.3582, 0.7601, 0.8862], ["O", "1a", 0.4022, 0.9411, 0.2343], ["O", "1a", 0.4159, 0.6582, 0.403], ["O", "1a", 0.4526, 0.5234, 0.6218], ["O", "1a", 0.5092, 0.3827, 0.301], ["O", "1a", 0.5336, 0.2612, 0.5684], ["O", "1a", 0.564, 0.9644, 0.7451], ["O", "1a", 0.6058, 0.6286, 0.1946], ["O", "1a", 0.6616, 0.1613, 0.1132], ["O", "1a", 0.6889, 0.6245, 0.8819], ["O", "1a", 0.7236, 0.3438, 0.9482], ["O", "1a", 0.7551, 0.1537, 0.4155], ["O", "1a", 0.8499, 0.5378, 0.5283], ["O", "1a", 0.8952, 0.1661, 0.9552], ["O", "1a", 0.9533, 0.0413, 0.2469], ["O", "1a", 0.9648, 0.7452, 0.391], ["O", "1a", 0.9759, 0.139, 0.5849]], "relaxed_in": "r²SCAN+U (U = 1 eV on Cr and 1.4 eV on Ti)", "starting_structure": "a calculated one from the Alexandria database"}, "values": {"mean_charges_e": {"Cr": 1.58, "Ti": 2.38, "Sb": 2.19, "P": 3.9, "O": -1.49}, "charges_of_unlike_sites_e": {"Ti1": 2.18, "Ti2": 2.47, "Ti3": 2.48, "O1": -1.52, "O2": -1.46, "O3": -1.55, "O4": -1.52, "O5": -1.48, "O6": -1.53, "O7": -1.53, "O8": -1.42, "O9": -1.5, "O10": -1.5, "O11": -1.44, "O12": -1.45, "O13": -1.48, "O14": -1.5, "O15": -1.51, "O16": -1.45, "O17": -1.52, "O18": -1.52, "O19": -1.46, "O20": -1.43, "O21": -1.53, "O22": -1.53, "O23": -1.54, "O24": -1.51}, "mean_basin_volumes_Å3": {"Cr": 12.8, "Ti": 7.4, "Sb": 15.9, "P": 2.8, "O": 15.6}}, "ground_state": {"method": "r²SCAN+U", "program": "our DFT code", "energy_above_hull_meV_per_atom": 91, "magnetic_order": "ferrimagnetic", "kind_of_order_is_decided_in_this_method": false}, "notes_on_the_results": {"notes": ["The remaining notes are on the crystal's structure and ground state.", "The crystal's relaxation moved far from the starting structure.", "The crystal's relaxation began in space group R3 with 36 atoms in the primitive cell, and didn't keep that symmetry.", "The magnetic order is undecided, since the lowest states are too close to rank with confidence."]}, "run_times": {"this_property": ["Our DFT code, r²SCAN+U single point with Bader charges (36 atoms, 144 k-points, spin-polarised): 5.0 min on 16 vCPUs (AMD EPYC)."]}}